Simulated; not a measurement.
{"formula": "FeNi", "space_group": "Cm", "property": "orbital make-up of the electronic states", "method": {"name": "r²SCAN, with Löwdin's projections of the states", "program": "our DFT code", "known_error": "In our tests on 61 crystals, our DFT code and VASP agreed within 0.05 eV on a centre and 1 point on a share nine times in ten, but another choice of orbitals often changes a share by 10 to 60% of itself, and typically moves a centre by 0.1 eV, or by 0.3 for an early metal's d and 0.7 for a metal's p."}, "notes": ["Our DFT code projects the states on free atoms' orbitals, made orthogonal by Löwdin's method, and our own script averages over energy, so counts and shares are approximate.", "A shell's centre is the mean energy of the middle 80% of its filled states, over all its element's atoms, and its marks are the means around their 10% and 90% points. Its count includes its share of the bonds, so a formally empty shell has one too.", "Energies are from the Fermi level, and states are counted down to −12 eV. A shell may have gaps between its marks, so its centre is a mean and needn't be a level. Weight in a distant band can pull a mark far out, and the centre too.", "Densities of states are of both spins, and are converged to about 5%, except beside narrow peaks and in dips. Those at the Fermi level are averaged over about 0.1 eV, so beside a steep edge they take in its tail.", "The rest of the states lies in shells that aren't named, such as most elements' outer s, or in no orbital, as between the atoms. Most metals' empty p shells aren't projected on, so their neighbours' counts and shares take in part of that weight.", "The remaining notes are on the crystal's structure and ground state.", "r²SCAN puts the magnetic metals Cr, Fe and Co too low in energy beside many of their compounds, so one that has been made can seem unstable, most of all where that element is among its competing phases.", "r²SCAN can give a metal moments that are too large, or that the real one lacks, and can choose the wrong order."], "caution": "The crystal's structure or ground state is in some doubt; see the notes after the results.", "values": {"filled_shells": {"Fe 3d": {"electrons_per_atom": 6.7, "centre_eV": -3.07, "lower_mark_eV": -5.1, "upper_mark_eV": -1.0}, "Ni 3d": {"electrons_per_atom": 8.8, "centre_eV": -2.4, "lower_mark_eV": -4.3, "upper_mark_eV": -1.0}}, "states_at_the_fermi_level_per_eV_per_atom": 0.73, "mean_states_per_eV_per_atom_in_ranges_from_the_fermi_level": {"−1.5 to 0 eV": 1.21, "−0.3 to 0 eV": 0.64, "0 to 0.3 eV": 0.77, "0 to 1.5 eV": 0.81}, "shares_at_the_fermi_level_percent": {"Fe 3d": 44, "Ni 3d": 40, "the rest": 16}, "states_at_the_fermi_level_per_eV_per_atom_of_its_element": {"Fe 3d": 0.64, "Ni 3d": 0.59}}, "structure": {"cell": {"a": 9.415, "b": 2.54, "c": 5.909, "beta": 106.93}, "sites": [["Fe", "2a", 0, 0, 0], ["Fe", "2a", 0.0505, 0, 0.5875], ["Fe", "2a", 0.3688, 0, 0.2666], ["Ni", "2a", 0.3337, 0, 0.6665], ["Ni", "2a", 0.6601, 0, 0.3279], ["Ni", "2a", 0.7146, 0, 0.9265]], "relaxed_in": "r²SCAN", "starting_structure": "a calculated one from the Alexandria database"}, "ground_state": {"method": "r²SCAN", "program": "our DFT code", "energy_above_hull_meV_per_atom": 76, "magnetic_order": "ferromagnetic"}, "notes_on_the_results": {"notes": ["Within 1.5 eV of the Fermi level the density of states, per eV and atom and averaged over about 0.1 eV, is highest (2.72) at the lower end of that range. Within 1.5 eV of the Fermi level it is lowest (0.63) at −0.20 eV.", "The remaining notes are on the crystal's structure and ground state.", "The crystal lies 76 meV per atom above another structure of this formula, a measured one (COD 9010017) in space group P4/mmm."]}, "run_times": {"this_property": ["Our DFT code, r²SCAN single point with density of states (6 atoms, 1,372 k-points, 8,748-point k-mesh for the density of states, spin-polarised): 3.6 min on 16 vCPUs (Intel Xeon)."]}}